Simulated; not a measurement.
{"formula": "Cs2PbPdF6", "space_group": "Fm-3m", "property": "refractive index and optical absorption", "method": {"name": "r²SCAN by independent particles, moved to HSE06's gap, without excitons, local fields, phonons or spin–orbit coupling", "program": "dft", "known_error": "We have no test on magnets, and in our tests on 54 other crystals with direct gaps over 1.2 eV, it missed the refractive index measured below the gap by 3% on average."}, "notes": ["Spin–orbit coupling, which is left out, may change the gap and this spectrum.", "The onsets share the error of HSE06's gap. In our one test on a magnet of a 4d or 5d metal HSE06's gap was about 2 eV wider than the measured one, and in 44 magnetic insulators of 3d metals it missed by 0.7 eV on average.", "The remaining notes are on the crystal's structure and ground state.", "r²SCAN can choose the wrong magnetic order, or give one to a crystal that really has none."], "caution": "Some of these results are doubtful; see the notes after them.", "values": {"refractive_index_at_long_wavelengths": 1.75, "electronic_permittivity": 3.06, "refractive_index_at_589_nm": 1.82, "abbe_number": 12, "onset_of_direct_absorption_at_1_per_μm_eV": 3.27, "onset_above_band_gap_eV": 0.03, "onset_of_direct_absorption_at_10_per_μm_eV": 3.45, "direct_absorption_at_589_nm_per_μm": 0, "efficiency_of_an_ideal_solar_cell_0.5_μm_thick_by_direct_absorption_percent": 2.4}, "structure": {"cell": {"a": 9.196}, "sites": [["Cs", "8c", 0.25, 0.25, 0.25], ["Pb", "4a", 0, 0, 0], ["Pd", "4b", 0.5, 0.5, 0.5], ["F", "24e", 0.2623, 0, 0]], "relaxed_in": "r²SCAN", "starting_structure": "a calculated one from the Alexandria database"}, "ground_state": {"method": "r²SCAN", "program": "dft", "energy_above_hull_meV_per_atom": 20, "magnetic_order": "antiferromagnetic"}, "notes_on_the_results": {"notes": ["Every transition is moved up by 1.43 eV, which makes the least direct gap 3.27 eV, as in HSE06. The band gap in HSE06 is 3.24 eV, and without phonons nothing is absorbed between the two.", "The transition across r²SCAN's least direct gap is weak: its Kane energy 2|p|²/m is 0.39 eV, as a mean over polarisations. The first transition at that point whose mean Kane energy is 1 eV or more lies 2.95 eV higher.", "Some polarisation reaches 1 per μm at 3.27 eV, and at 3.39 eV all of them do, a spread of 0.13 eV.", "Up to 10 eV, the mean ε₂, smoothed by 0.1 eV, has peaks of 3.5 at 3.6 eV, 1.9 at 5.1 eV, 2.9 at 7.5 eV and 1.9 at 9.2 eV.", "In a magnet one shift for all transitions is crude, and those within an ion's own shell, which colour many such crystals, are missing. Its magnetic order, with its orbitals, has less symmetry than the given structure, and so adds to any difference between polarisations. Domains, or warmth, would average that part out. With Pb, spin–orbit coupling could lower the edge by anything from almost nothing to about 1.2 eV, and no value from this spectrum is corrected for that. If p, d or f levels of Pb form a band edge, spin–orbit coupling mixes them, which can brighten a weak or forbidden transition, though not one that parity forbids, and can shrink the spread between polarisations.", "The order of its spins splits polarisations that the given structure makes alike, so the spread of the onsets is unsure, and the birefringence may owe something to that order.", "The remaining notes are on the crystal's structure and ground state.", "Without a U, the gap in r²SCAN of a compound with moments on an open d shell can be several times too narrow."]}, "run_times": {"this_property": ["HSE06 single point with band energies (20 atoms, 25 k-points, bands at 3 k-points, spin-polarised): 53 s on 16 vCPUs (Intel Xeon).", "r²SCAN single point with independent-particle optics (20 atoms, 108 k-points, 178 bands, k·p interpolation between the k-points, spin-polarised): 93 s on 16 vCPUs (Intel Xeon).", "r²SCAN single point with independent-particle optics (20 atoms, 108 k-points, 1 k-point for the optics, 42 empty bands, spin-polarised): 21 s on 16 vCPUs (Intel Xeon).", "Together these used 45 vCPU-minutes."]}}